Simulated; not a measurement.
{"property": "binding energies and charge levels of a defect pair", "host": "β-Ga₂O₃", "formula": "Ga2O3", "space_group": "C2/m", "defect": "F on a site of O next to Ti on a site of Ga", "symbol": "F_O–Ti_Ga", "method": "The defects' values and the gaps are calculated by DFT, and not measured. The main ones are the hybrid HSE06's, with PBE0's and r²SCAN's beside them where those were obtained. The program is the DFT code, a plane-wave PAW code, at 420 eV, with one mean-value k-point in each supercell. In every functional the cell is held at r²SCAN's lattice, and the host's sites and the distances between them are r²SCAN's. At each charge r²SCAN relaxed many starts in the small cell (sites, bonds made or broken, spins and random moves), and the best of those in the main cell. HSE06 then relaxed the best few at the charges that might be stable, with further starts where a carrier might settle on one atom. PBE0, whose gap is wider, relaxed HSE06's lowest states again. Charged cells have Kumagai and Oba's correction (Phys. Rev. B 89, 195205), by our own code, with the static permittivity. Band edges are the perfect crystal's in the same functional, a hybrid's from a coarse mesh plus r²SCAN's change to a fine one, and they aren't shifted to the measured gap. As a check of the size, r²SCAN's lowest structures were relaxed again in the large cell. There is no spin–orbit coupling, dispersion term or vibrational energy. Each run's spin is collinear and fixed. Open shells with no net spin were tried only on dangling bonds in a covalent crystal, or where some moments had turned over by themselves. Holes on separate anions were mostly tried only with parallel spins, so their net spin is undecided.", "known_error": "Against 60 measured levels of pairs, most of them in Si and none a deep one in an oxide, this method's HSE06 missed by 0.09 eV on average and by at most 0.42, so close levels or spins may be in the wrong order, and 14 of the 60 came out metastable or at or beyond a band's edge. Against 18 measured binding energies HSE06 missed by 0.21 eV on average and by at most 0.74, nearly always binding too strongly. Other functionals' values weren't checked against measurements. Levels in wide-gap oxides and nitrides are probably less sure, since they move with the share of exact exchange. The large cell moved about 95% of r²SCAN's levels and bindings by 0.09 eV or less, though it tends to move a layered host's further. Searching 61 defects again, with three times the random moves, found a lower state in HSE06 for 5 of them, by 0.2 to 0.5 eV, and at 7 of 183 stable charges.", "definitions": "The two parts are nearest neighbours of their kinds of site, and an interstitial lies beside its partner or on an atom beside it. A binding energy is the separate parts' energy less the pair's, so it's positive where they attract. At a fixed charge the parts share it in the cheapest way that their counted states allow, which may leave a hole (h⁺) or an electron (e⁻) to the crystal. At a given Fermi level each has its own stable charge, and electrons come and go at that level. A neutral defect is the lowest of its neutral state and its charged ones with their carriers given to the crystal, at the band's edge or self-trapped. Each charge has the lowest sites, shape and spin that were found for it, so a level may join states on unlike sites. Levels are thermodynamic. Stable charges, structures and unlabelled values are HSE06's. A level at or just beyond an edge is of a localised state, and may lie inside the real gap, above all where HSE06's is too narrow. Another functional's values are for the same charges, from its own valence band, and may lie outside its own gap. They're left out where no such state was obtained in it, or its lowest isn't counted. A state isn't counted if a carrier has over 30% of its weight spread on the far half of the atoms, so shallow, hydrogen-like levels are missing, and such a donor or acceptor shows as charged across the gap. Nor is one in which the host breaks down at an extreme charge, by joining its anions with more holes than the parts bring or by further atoms leaving their sites, though most that have a milder charge's shape do count, as do most pairs with v_O at +2. Such states weren't searched in full. A state's energy is its cell's less the perfect cell's, with its electrons exchanged at the valence band's top and no reservoir for its atoms. Its nearest atoms are in Å from its middle. An atom's moment is the spin in its share of the cell, which can be a neighbour's dangling bond's. A small v is a vacancy.", "band_gap_eV": {"HSE06": 4.18, "PBE0": 4.9, "r2SCAN": 3.03}, "binding_energies": {"at_fixed_charge": [{"reaction": "F_O(+1) + Ti_Ga(+1) → F_O–Ti_Ga(+2)", "binding_eV": {"HSE06": -0.61, "PBE0": -0.61, "r2SCAN": -0.59, "r2SCAN_in_the_large_cell": -0.58}}, {"reaction": "F_O(+1) + Ti_Ga(0) → F_O–Ti_Ga(+1)", "binding_eV": {"HSE06": 0.05, "PBE0": 0.05, "r2SCAN": 0.04, "r2SCAN_in_the_large_cell": 0.05}}], "by_fermi_level_in_HSE06": [{"fermi_level": "the host's own trapped hole's", "reaction": "F_O(+1) + Ti_Ga(+1) → F_O–Ti_Ga(+2)", "binding_eV": {"HSE06": -0.61}}, {"fermi_level": "mid-gap", "reaction": "F_O(+1) + Ti_Ga(+1) → F_O–Ti_Ga(+2)", "binding_eV": {"HSE06": -0.61}}, {"fermi_level": "the conduction band's bottom", "reaction": "F_O(+1) + Ti_Ga(0) → F_O–Ti_Ga(+1)", "binding_eV": {"HSE06": 0.05}}], "between_neutral_defects_in_HSE06": {"binding_eV": {"HSE06": 0.05}, "with_their_carriers_in_the_crystal": ["F_O–Ti_Ga(+1)", "F_O(+1)"]}, "further_apart_in_r2SCAN": {"charge": 2, "about": "Some pairings beyond nearest neighbours, on the nearest pair's kinds of site, each relaxed once at its spin, with no search. A negative energy means that it's bound more strongly.", "pairings": [{"sites_apart_Å": 3.64, "energy_above_the_nearest_pair_eV": {"r2SCAN": -0.08}}]}}, "stable_charges_in_HSE06": [2, 1], "charge_transition_levels": [{"transition": "(+2/+1)", "above_valence_band_eV": {"HSE06": 2.87, "PBE0": 3.25, "r2SCAN": 2.36, "r2SCAN_in_the_large_cell": 2.36}, "below_conduction_band_in_HSE06_eV": 1.31}], "parts_alone": {"F_O": {"stable_charges_in_HSE06": [1], "charge_transition_levels": []}, "Ti_Ga": {"stable_charges_in_HSE06": [1, 0], "charge_transition_levels": [{"transition": "(+1/0)", "above_valence_band_eV": {"HSE06": 3.52, "PBE0": 3.9, "r2SCAN": 2.99, "r2SCAN_in_the_large_cell": 2.99}, "below_conduction_band_in_HSE06_eV": 0.66}]}}, "states": [{"method": "HSE06", "charge": 2, "stable_for_fermi_levels_eV": [0.0, 2.87], "net_spin_μB": 0, "structure": "One Ti lies on a 6-fold site of Ga, with 5 O at 1.83 to 2.08 Å and 1 F at 2.16 Å. One F lies on a 4-fold site of O, with 3 Ga at 1.97 to 2.39 Å and 1 Ti at 2.16 Å. Those two atoms are 2.16 Å apart.", "energy_eV": {"HSE06": 1034.608}, "of_which_Kumagai_Oba_correction_eV": 0.642, "nearest_atoms": ["Ti -1.04 0.00 -0.28", "F 1.04 0.00 0.28", "O -2.86 0.00 -0.54", "O -0.63 1.46 -1.35", "O -0.63 -1.46 -1.35", "Ga 2.55 0.00 -0.99", "O -1.04 -1.45 1.21", "O -1.04 1.44 1.21", "Ga 0.80 1.62 2.01", "Ga 0.80 -1.63 2.01"]}, {"method": "HSE06", "charge": 1, "stable_for_fermi_levels_eV": [2.87, 4.18], "net_spin_μB": 1, "structure": "One F lies on a 3-fold site of O, with 2 Ga at 1.93 to 2.23 Å and 1 Ti at 2.13 Å. One Ti lies on a 6-fold site of Ga, with 5 O at 1.94 to 2.14 Å and 1 F at 2.13 Å. Those two atoms are 2.13 Å apart. Its largest moments, in μB, are 0.90 on Ti.", "energy_eV": {"HSE06": 1037.478}, "of_which_Kumagai_Oba_correction_eV": 0.176, "nearest_atoms": ["F 0.19 0.81 -0.67", "Ti -0.19 -0.81 0.67", "Ga -0.35 0.78 -2.53", "O -2.09 -0.73 0.26", "O 0.18 -2.33 -0.54", "O 1.73 -0.69 1.28", "O -0.33 -2.31 2.05", "O -0.34 0.86 2.00", "Ga -0.22 2.44 0.78"], "next_state_found": {"method": "HSE06", "higher_by_eV": {"HSE06": 0.26}, "net_spin_μB": 1, "structure": "One F lies on a 4-fold site of O, with 3 Ga at 1.96 to 2.35 Å and 1 Ti at 2.21 Å. One Ti lies on a 6-fold site of Ga, with 5 O at 1.95 to 2.12 Å and 1 F at 2.21 Å. Those two atoms are 2.21 Å apart. Its largest moments, in μB, are 0.89 on Ti."}}, {"method": "HSE06", "charge": 0, "stable_for_fermi_levels_eV": null, "net_spin_μB": 0, "structure": "One F lies on a 3-fold site of O, with 2 Ga at 1.94 to 2.19 Å and 1 Ti at 2.14 Å. One Ti lies on a 6-fold site of Ga, with 5 O at 1.96 to 2.12 Å and 1 F at 2.14 Å. Those two atoms are 2.14 Å apart.", "energy_eV": {"HSE06": 1043.125}, "of_which_Kumagai_Oba_correction_eV": 0}], "search": {"charges_tried": [0, 1, 2, 3], "r2SCAN_relaxations_in_the_small_cell": 217, "r2SCAN_relaxations_in_the_main_cell": 18, "HSE06_relaxations": 7}, "host_crystal": {"lattice": "relaxed in r²SCAN", "primitive_cell_Å": ["0.0000 3.0389 0.0000", "-1.3883 0.0000 5.6397", "6.1273 -1.5195 0.0024"], "atoms_Å": ["Ga 0.7000 0.0000 1.6630", "Ga 4.0390 1.5195 3.9792", "Ga 3.9246 0.0000 1.0480", "Ga 0.8144 1.5195 4.5941", "O 1.1667 0.0000 3.4363", "O 3.5723 1.5195 2.2059", "O 2.0360 0.0000 0.3591", "O 2.7030 1.5195 5.2830", "O 5.0319 0.0000 4.2674", "O -0.2929 1.5195 1.3748"], "static_permittivity_in_r2SCAN_xx_yy_zz": [10.2, 10.4, 12.2], "supercells": {"small": {"atoms": 80, "nearest_image_Å": 9.5}, "main": {"atoms": 170, "nearest_image_Å": 12.6, "matrix": [[-2, -2, -1], [-4, 1, 0], [1, -1, -2]], "k_point": [0.23, -0.188, -0.083]}, "large": {"atoms": 340, "nearest_image_Å": 16.3}}}, "notes_on_the_results": {"notes_with_values_in_HSE06_unless_they_name_another_method": ["In HSE06 the host traps a hole by itself, 0.24 eV from the band's edge, so a further one that a defect holds no more than 0.05 eV deeper isn't counted."]}, "run_times": ["search of many r²SCAN relaxations, four at a time, in the small cell, 8 runs (80 atoms): 703 to 1,639 s each on 16 vCPUs (AMD EPYC).", "r²SCAN relaxation, in the main cell, 20 runs: 52 to 588 s each on 8 vCPUs (AMD EPYC, Intel Xeon).", "HSE06 band edges, in the primitive cell (10 atoms): 16 s on 32 vCPUs (AMD EPYC).", "r²SCAN band edges, in the primitive cell, 2 runs (10 atoms): 4 to 44 s each on 32 vCPUs (AMD EPYC).", "HSE06 relaxation, in the main cell, 8 runs: 7 to 17 s each on one H100.", "r²SCAN relaxation, in the large cell: 58 s on 32 vCPUs (AMD EPYC).", "r²SCAN relaxation, in the large cell, 2 runs: 7 to 10 s each on one H100.", "PBE0 relaxation, in the main cell, 3 runs: 6 to 12 s each on one H100.", "PBE0 band edges, in the primitive cell (10 atoms): 13 s on 32 vCPUs (AMD EPYC)."]}